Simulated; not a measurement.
{"formula": "Si", "space_group": "Fd-3m", "property": "point defect", "of": {"defect": "interstitial Pt"}, "method": {"name": "r²SCAN supercell at one k-point, searched from several starting structures in PBEsol, corrected for its size, and set against HSE06's band edges, with the energies of the states that are stable or nearly so from a larger supercell of 128 atoms", "program": "VASP 6.6.1, with our DFT code for the band edges and the permittivity, and pydefect 0.10.1 for the correction", "known_error": "Twenty-nine levels of Ti to Cu, nearly all in tetrahedral semiconductors, were 0.2 eV from measured ones on average, but both in gaps of over 3.5 eV were 0.8 too high; formation energies were 0.5 eV off for Schottky and Frenkel pairs, nearly all in halides, and a like calculation of neutral oxygen vacancies was 0.8 eV off; those tests had no larger supercell and no 4d or 5d guest."}, "notes": ["Spin–orbit coupling is left out, though it is strong in the 5d shell of Pt, so any level or spin that involves that shell is less sure."], "caution": "Some of these results are doubtful; see the notes after them.", "structure": {"origin_choice": 2, "cell": {"a": 5.444}, "sites": [["Si", "8a", 0.125, 0.125, 0.125]], "relaxed_in": "r²SCAN", "starting_structure": "a measured one from the Crystallography Open Database"}, "values": {"host_band_gap_eV": 1.15, "stable_charges": [0], "further_charges_may_be_stable": true, "transition_levels": [], "formation_energy_with_fermi_level_at_valence_band_top_eV": {"+3": 3.31, "+2": 2.63, "+1": 2.53, "0": 2.49, "-1": 3.99}, "formation_energy_with_fermi_level_in_mid_gap_eV": 2.49, "growth_for_these_energies": {"favours_the_defect": "most", "chemical_potentials_from_elements_at_0_K_eV": {"Pt": -1.38}, "in_equilibrium_with": ["solid PtSi from the Materials Project"]}}, "ground_state": {"method": "r²SCAN", "program": "our DFT code", "energy_above_hull_meV_per_atom": 0, "magnetic_order": "none"}, "notes_on_the_results": {"notes": ["Charges from +4 to −2 were calculated, in a supercell of 54 atoms whose images lie 11.5 Å apart. There, at one mean-value k-point, away from Γ, VASP relaxed 14 defect structures with PBEsol, and then, with r²SCAN, the best at each charge that the defect held. A relaxation stops, often at its first step in the second functional, once it is predicted to gain under 4 meV more in the first or 8 meV in the second, and that gain is counted. One that runs out of steps may have up to 50 meV left. The size correction (after Kumagai and Oba) uses a static permittivity of 11.7.", "Aligned by the mean electrostatic potential, HSE06's valence-band top lies 0.27 eV below r²SCAN's, and its conduction-band bottom 0.09 eV above r²SCAN's, whose gap is 0.79 eV with the supercell's settings. Unless it is said below, a deep level stays put while those edges move, so its depth changes by that edge's shift.", "With r²SCAN, VASP also relaxed the states that are stable or nearly so in a larger supercell, of 128 atoms whose images lie 15.4 Å apart, and corrected them likewise. That changed their energies by +0.02 eV at +2, +0.01 eV at +1 and +0.05 eV at 0. The results include those changes, while the structures and any other state's energy are the first cell's. Counting from the valence-band top, the first cell alone gave no level in the gap.", "The defect is neutral at every Fermi level, with no level in the gap. No positive state was found to be stable in the gap (though the crossing (+1/0) lies only 0.04 eV inside the valence band). No negative state was found to be stable in the gap (though the crossing (0/−1) lies only 0.35 eV inside the conduction band).", "At a charge of 0, it has 6 Si at 2.37 to 2.46 Å.", "At a charge of +2 it or the atoms near it can rearrange, but the best such structure that was found misses being stable by 0.14 eV where it comes nearest: it has 6 Si at 2.37 to 2.43 Å.", "From its element at 0 K, whatever else that would form, it costs 1.38 eV less.", "Where Pt has a partly filled d or f shell, its levels are less sure, since r²SCAN misplaces such a shell. At a charge of +1 the defect misses being stable only because an empty level with a wide orbital is taken to move with the valence-band top. If that level is really the defect's own, the defect may turn positive in the gap after all.", "These numbers aren't settled, and are only for information. With the Fermi level at the valence-band top, the formation energy came out at 4.78 eV at a charge of +4.", "With the Fermi level at the valence-band top, the formation energy is 5.98 eV at a charge of −2. By these runs that charge is never stable, and in a larger cell the defect may not keep it.", "At a charge of +3, +1 and −1, where it isn't stable, the last carriers may be the band's own, which only so small a cell holds near the defect. The size correction reaches 1.6 eV in the first supercell, so the energy at a charge of +3 is less sure. Only its likeliest places were calculated, so a lower one may have been missed. Only the nearest neighbours are listed, so longer bonds may be left out.", "The functionals r²SCAN, HSE06 and DD-RSH-CAM agree that this defect stays neutral, with no donor or acceptor level. Further charges may be stable in each. These results aren't independent: each hybrid starts from r²SCAN's structures and spins and tries no other charge, and r²SCAN takes HSE06's band edges.", "Across a series of dopants between the atoms in this crystal, r²SCAN, HSE06 and DD-RSH-CAM mostly agree on the trend of the levels that all three give as values. Among 7 dopants, 17 pairs of those levels have the same charges and lie at least 5% of the gap apart in some functional, and all three put 15 of these pairs in the same order. That leaves out any level that one of them doesn't settle, on which they may agree less. On whether a dopant can turn positive, negative, both or neither anywhere in the gap, they agree for 14 of the 14 whose stable charges all three give.", "The remaining notes are on the crystal's structure and ground state.", "At its size, the gap in r²SCAN is typically 20 to 40% too narrow, by our tests, and can be under half the real one."]}, "run_times": {"this_property": ["Our DFT code, r²SCAN single point (2 atoms, 6×6×6 k-mesh): 5 s on 4 vCPUs (Intel Xeon).", "Our DFT code, HSE06 single point with band energies (2 atoms, 7×7×7 k-mesh, bands at 3 k-points): 4 s on 16 vCPUs (Intel Xeon).", "Our DFT code, r²SCAN single point with band energies (2 atoms, 432 k-points, bands at 4 k-points): 5 s on 4 vCPUs (Intel Xeon).", "Our DFT code, r²SCAN DFPT Γ-point phonons, permittivity and Born charges with their ground state (2 atoms, 7×7×7 k-mesh, 12×12×12 k-mesh for the density and further k-points of its own for the field's response): 14 s on 4 vCPUs (Intel Xeon).", "pydefect, finite-size charge corrections, 20 runs: 2 to 4 s each on 4 vCPUs (AMD EPYC), summing to 50 s.", "Its runs, timed or not, include those on the perfect crystal, and any on an element, but not those behind its hull of competing phases."]}}